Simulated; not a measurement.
{"formula": "Sc2ZnGa", "space_group": "P4/mmm", "property": "relaxed structure and formation energy", "method": {"name": "r²SCAN", "program": "dft", "known_error": "On alloys and other crystals with few anions or none in our tests, it missed measured formation enthalpies by 0.05 eV per atom and volumes by 1.5% on average. Its competing phases and elements may have used any of our builds. Put on one zero, their energies agreed within 0.13 meV per atom in nine of ten, but about one magnetic run in fifty ended in another state."}, "notes": ["A learned potential took the relaxation's first steps, and DFT finished it. No distortion of lower symmetry was looked for, except any that an order of spins or orbitals brings, so the crystal may be unstable against one.", "The hull is built from a list of measured and predicted phases of these elements, in the same method. Most of those were relaxed by a learned potential and then loosely by DFT, which in a few left the potential's cell as it was.", "In our tests the cohesive energies of 22 transition metals missed by 0.4 eV per atom on average, and a compound carries its elements' errors in proportion.", "The states at the Fermi level are averaged over about 0.1 eV.", "The formation energy is relative to hcp Sc (ferromagnetic in r²SCAN, unlike the real metal; the moments lower that metal by about 40 meV per Sc atom), hcp Zn and α-Ga."], "structure": {"cell": {"a": 3.334, "c": 6.66}, "sites": [["Sc", "2g", 0, 0, 0.2476], ["Zn", "1c", 0.5, 0.5, 0], ["Ga", "1d", 0.5, 0.5, 0.5]], "relaxed_in": "r²SCAN", "before_relaxation": {"source": "a calculated one from the Open Quantum Materials Database", "space_group": "P4/mmm", "cell": {"a": 3.344, "c": 6.699}, "sites": [["Sc", "2g", 0, 0, 0.248], ["Zn", "1c", 0.5, 0.5, 0], ["Ga", "1d", 0.5, 0.5, 0.5]]}}, "values": {"formation_energy_eV_per_atom": -0.545, "energy_above_hull_meV_per_atom": 14, "cohesive_energy_eV_per_atom": 3.64, "band_gap_eV": 0.0, "states_at_fermi_level_per_eV_per_atom": 0.62, "unenhanced_sommerfeld_coefficient_mJ_per_K2_per_mol_of_atoms": 1.46, "density_g_per_cm3": 5.05, "volume_Å3_per_atom": 18.5, "magnetic_order": "none", "dimensions_of_bonding": 3, "is_polar": false, "nearest_neighbours_Å": {"Sc–Zn": 2.88, "Sc–Ga": 2.9}, "neighbours": {"Sc": "4 Zn at 2.88 Å, 4 Ga at 2.90 Å and 6 Sc (1 at 3.30, 4 at 3.33 and 1 at 3.36 Å)", "Zn": "8 Sc at 2.88 Å, 2 Ga at 3.33 Å and 4 Zn at 3.33 Å", "Ga": "8 Sc at 2.90 Å, 2 Zn at 3.33 Å and 4 Ga at 3.33 Å"}, "lowest_mixture_of_other_formulas": [{"formula": "Sc3Zn2Ga", "space_group": "P-3m1", "share_of_atoms": 0.6, "formation_energy_eV_per_atom": -0.509, "structure_is_from": "Alexandria"}, {"formula": "Sc3Ga2", "space_group": "I4/mcm", "share_of_atoms": 0.25, "formation_energy_eV_per_atom": -0.643, "structure_is_from": "the Materials Project"}, {"formula": "ScZnGa", "space_group": "P6_3mc", "share_of_atoms": 0.15, "formation_energy_eV_per_atom": -0.617, "structure_is_from": "our own calculations"}], "energy_above_that_mixture_meV_per_atom": 14}, "notes_on_the_results": {"notes": ["Another structure of this formula, one from the Materials Project in space group Fm-3m, lies 12 meV per atom below the crystal. That structure has a formation energy of −0.557 eV per atom and 18.5 Å³ per atom, and is listed with 4 atoms in its primitive cell. On its own mesh of k-points, that structure's gap is zero in r²SCAN.", "No lower state came from starting with parallel or opposed spins."]}, "run_times": {"relaxation_and_ground_state": ["The learned potential PET-MAD, first guess at the structure, which DFT may not use (4 atoms): 13 s on 4 vCPUs (AMD EPYC).", "r²SCAN single point, 11 runs: from 5 s (4 atoms, 432 k-points, light settings) to 15 s (8 atoms, 256 k-points, spin-polarised, light settings) on 4 vCPUs (Intel Xeon), summing to 1.9 min.", "r²SCAN relaxation (4 atoms, 486 k-points, 4 steps): 11 s on 4 vCPUs (Intel Xeon).", "r²SCAN relaxation (4 atoms, 2,744 k-points, 4 steps): 9 s on 16 vCPUs (Intel Xeon).", "r²SCAN single point with band energies (4 atoms, 576 k-points, bands at 270 k-points): 12 s on 4 vCPUs (Intel Xeon).", "Together these used 12 vCPU-minutes."]}}